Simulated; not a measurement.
{"formula": "HfIrZn", "space_group": "Cmcm", "property": "plasma frequency and Fermi velocity", "method": {"name": "r²SCAN", "program": "The DFT code and BoltzTraP2 26.3.1", "known_error": "In our tests on 28 metals, its plasma frequencies missed the measured ones by 13% in the median and were mostly too high, most of all in the magnets Fe and FeSn, at 1.7 and 2.6 times the measured."}, "notes": ["BoltzTraP2 interpolated the bands from 855 irreducible k-points. The sums over the Fermi surface are at 300 K, without spin–orbit coupling. The plasma frequency is Drude's, unscreened. All electrons are taken to have one mean free path λ, which isn't calculated. Correlations that make electrons heavier are left out."], "values": {"plasma_frequency_eV": 5.14, "rms_fermi_velocity_1e5_m_per_s": 7.21, "resistivity_times_mean_free_path_1e-16_ohm_m2": 14.2, "lowest_plasma_frequency_eV": 3.59, "highest_plasma_frequency_eV": 6.47, "resistivity_times_mean_free_path_along_best_axis_1e-16_ohm_m2": 10.1, "resistivity_times_mean_free_path_along_worst_axis_1e-16_ohm_m2": 25.9}, "structure": {"cell": {"a": 4.207, "b": 9.242, "c": 5.162}, "sites": [["Hf", "4c", 0, 0.2849, 0.25], ["Ir", "4c", 0, 0.6004, 0.25], ["Zn", "4a", 0, 0, 0]], "relaxed_in": "r²SCAN", "starting_structure": "a calculated one from the Open Quantum Materials Database"}, "ground_state": {"method": "r²SCAN", "program": "dft", "energy_above_hull_meV_per_atom": 0, "magnetic_order": "none"}, "notes_on_the_results": {"notes": ["The plasma frequency is 6.47 eV along a, 4.95 along c and 3.59 along b, with a root mean square of 5.14. On their own k-mesh, these sums have 0.33 states per eV and atom at the Fermi level.", "The resistivity times λ is 10.1 × 10⁻¹⁶ Ω m² along a, 13.6 along c and 25.9 along b, with a harmonic mean of 14.2."]}, "run_times": {"this_property": ["r²SCAN single point with band energies (6 atoms, 480 k-points, bands at 136 k-points): 19 s on 4 vCPUs (AMD EPYC).", "r²SCAN single point with band energies, 4 runs (6 atoms, 480 k-points): from 10 s (bands at 320 k-points) to 14 s (bands at 345 k-points) on 16 vCPUs (AMD EPYC), summing to 47 s.", "BoltzTraP2, band interpolation and Boltzmann transport, 3 runs (6 atoms): from 10 s (5 bands, 136 irreducible k-points) to 13 s (6 bands, 855 irreducible k-points) on 4 vCPUs (AMD EPYC), summing to 35 s.", "Together these used 16 vCPU-minutes."]}}